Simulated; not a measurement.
{"formula": "Cs2NaVO4", "space_group": "P2_1/m", "property": "spin–orbit splittings at the band edges", "method": {"name": "r²SCAN with spin–orbit coupling", "program": "dft", "known_error": "In our tests on 11 semiconductors with no atom heavier than tellurium, r²SCAN's split-off energies were typically 5% under the measured ones (in Carrier and Wei, arXiv:cond-mat/0403409), while its gaps are usually too narrow, and its spin splittings have had only one test against measurement (Sakano et al., arXiv:1205.3005)."}, "notes": ["The bands, and so the gap, were made self-consistent with spin–orbit coupling, with no atom moved.", "The crystal has an inversion, which with time reversal keeps every level twofold, so no band's spins are split.", "Coordinates of k are in the reciprocal axes of the conventional cell.", "The remaining notes are on the crystal's structure and ground state.", "In a chromate or an alkali metal's vanadate, the gap in r²SCAN can be too wide, as four were by 15 to 23% in our tests."], "structure": {"cell": {"a": 6.054, "b": 6.164, "c": 8.32, "beta": 92.99}, "sites": [["Cs", "2e", 0.1545, 0.25, 0.1829], ["Cs", "2e", 0.6996, 0.25, 0.4883], ["Na", "2e", 0.6291, 0.25, 0.9743], ["V", "2e", 0.2063, 0.25, 0.7594], ["O", "2e", 0.1987, 0.25, 0.5538], ["O", "2e", 0.9403, 0.25, 0.8229], ["O", "4f", 0.3462, 0.0251, 0.8328]], "relaxed_in": "r²SCAN", "starting_structure": "a measured one from the Crystallography Open Database"}, "values": {"r²SCAN_gap_without_the_coupling_eV": 4.37, "r²SCAN_gap_with_the_coupling_eV": 4.37, "valence_top_at": "near k = (0.42, 0, −0.33)", "conduction_bottom_at": "near k = (0.5, 0.46, 0)", "valence_spin_splitting_meV": 0, "valence_spin_splitting_coefficient_α_eV_Å": 0, "conduction_spin_splitting_meV": 0, "conduction_spin_splitting_coefficient_α_eV_Å": 0}, "ground_state": {"method": "r²SCAN", "program": "dft", "energy_above_hull_meV_per_atom": 0, "magnetic_order": "none"}, "notes_on_the_results": {"notes": ["Without the coupling, neither edge is a threefold level that lies clear of the other bands, so no split-off energy is given."]}, "run_times": {"this_property": ["r²SCAN+SOC single point with band energies (16 atoms, 36 k-points, with a search for the band edges over many further k-points): 17 s on 16 vCPUs (AMD EPYC)."]}}